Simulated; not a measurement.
{"formula": "Sc3TaFe8", "space_group": "R3m", "property": "orbital make-up of the electronic states", "method": {"name": "r²SCAN, with Löwdin's projections of the states", "program": "our DFT code", "known_error": "In our tests on 61 crystals, our DFT code and VASP agreed within 0.05 eV on a centre and 1 point on a share nine times in ten, but another choice of orbitals often changes a share by 10 to 60% of itself, and typically moves a centre by 0.1 eV, or by 0.3 for an early metal's d and 0.7 for a metal's p."}, "notes": ["Our DFT code projects the states on free atoms' orbitals, made orthogonal by Löwdin's method, and our own script averages over energy, so counts and shares are approximate.", "A shell's centre is the mean energy of the middle 80% of its filled states, over all its element's atoms, and its marks are the means around their 10% and 90% points. Its count includes its share of the bonds, so a formally empty shell has one too.", "Energies are from the Fermi level, and states are counted down to −12 eV, or −17 for Sc 3d and Ta 5d. A shell may have gaps between its marks, so its centre is a mean and needn't be a level. Weight in a distant band can pull a mark far out, and the centre too.", "Densities of states are of both spins, and are converged to about 5%, except beside narrow peaks and in dips. Those at the Fermi level are averaged over about 0.1 eV, so beside a steep edge they take in its tail.", "The rest of the states lies in shells that aren't named, such as most elements' outer s, or in no orbital, as between the atoms. Most metals' empty p shells aren't projected on, so their neighbours' counts and shares take in part of that weight.", "The d shell of Sc is wide enough to take in part of the neighbours' states, so its weight in the filled states and at the Fermi level can be too high.", "These states are calculated without spin–orbit coupling, which would split Ta 5d.", "The remaining notes are on the crystal's structure and ground state.", "The magnetic orders were compared without spin–orbit coupling, which is strong on Ta, and can change which is lowest.", "r²SCAN can give a metal moments that are too large, or that the real one lacks, and can choose the wrong order."], "values": {"filled_shells": {"Sc 3d": {"electrons_per_atom": 2.0, "centre_eV": -1.79, "lower_mark_eV": -4.1, "upper_mark_eV": -0.5}, "Ta 5d": {"electrons_per_atom": 4.1, "centre_eV": -2.43, "lower_mark_eV": -4.3, "upper_mark_eV": -0.8}, "Fe 3d": {"electrons_per_atom": 6.8, "centre_eV": -2.37, "lower_mark_eV": -4.1, "upper_mark_eV": -0.8}}, "states_at_the_fermi_level_per_eV_per_atom": 0.34, "mean_states_per_eV_per_atom_in_ranges_from_the_fermi_level": {"−1.5 to 0 eV": 1.24, "−0.3 to 0 eV": 0.24, "0 to 0.3 eV": 0.49, "0 to 1.5 eV": 0.82}, "shares_at_the_fermi_level_percent": {"Fe 3d": 54, "Sc 3d": 12, "Ta 5d": 10, "the rest": 24}, "states_at_the_fermi_level_per_eV_per_atom_of_its_element": {"Sc 3d": 0.17, "Ta 5d": 0.42, "Fe 3d": 0.28}}, "structure": {"cell": {"a": 4.941, "c": 24.217}, "sites": [["Sc", "3a", 0, 0, 0], ["Sc", "3a", 0, 0, 0.125], ["Sc", "3a", 0, 0, 0.4997], ["Ta", "3a", 0, 0, 0.6246], ["Fe", "3a", 0, 0, 0.3122], ["Fe", "3a", 0, 0, 0.8123], ["Fe", "9b", 0.1658, 0.8342, 0.897], ["Fe", "9b", 0.1674, 0.8326, 0.3942]], "relaxed_in": "r²SCAN", "starting_structure": "a calculated one from the Alexandria database"}, "ground_state": {"method": "r²SCAN", "program": "our DFT code", "energy_above_hull_meV_per_atom": 0, "magnetic_order": "ferrimagnetic"}, "notes_on_the_results": {"notes": ["Within 1.5 eV of the Fermi level the density of states, per eV and atom and averaged over about 0.1 eV, is highest (2.04) at −0.80 eV. Within 1.5 eV of the Fermi level it is lowest (0.23) at −0.15 eV."]}, "run_times": {"this_property": ["Our DFT code, r²SCAN single point with density of states (12 atoms, 9×9×9 k-mesh, 16×16×16 k-mesh for the density of states, spin-polarised): 2.3 min on 16 vCPUs (AMD EPYC)."]}}